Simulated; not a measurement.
{"formula": "Cd3BeTe4", "space_group": "I-42m", "property": "vacancy", "of": {"defect": "Be vacancy", "charge": 0}, "method": {"name": "r²SCAN+rVV10 supercell, relaxed in a fixed cell", "program": "dft", "known_error": "In 25 pure metals the vacancy's energy was 0.3 eV from the measured one on average and up to 1.1 eV off, and five vacancies other than O's in compounds with a gap were 0.2 to 1.1 eV too low; no alloy or metallic compound was checked, and of magnetic compounds only two oxides, whose O vacancies were 0.3 and 0.9 eV too high."}, "notes": ["It is in a supercell of 64 atoms that repeats every 12.6 Å.", "In the compound the chemical potential of Be is at most its element's, and wherever it is lower, the vacancy costs less by as much.", "This functional tends to spread holes that may really be localised, with a distortion and a deep level, and no starting structure was made to localise a single one.", "Only the neutral defect was calculated, though in a crystal with a gap a charged one may cost less.", "The values leave out spin–orbit coupling.", "The remaining notes are on the crystal's structure and ground state.", "The gap in r²SCAN+rVV10 is typically 20 to 30% too narrow, by our tests.", "With spin–orbit coupling a gap in r²SCAN+rVV10 is usually too narrow, so it needn't be nearer the real one than the gap without."], "structure": {"cell": {"a": 6.305, "c": 12.496}, "sites": [["Cd", "2a", 0, 0, 0], ["Cd", "4d", 0, 0.5, 0.25], ["Be", "2b", 0, 0, 0.5], ["Te", "8i", 0.2248, 0.2248, 0.3857]], "relaxed_in": "r²SCAN+rVV10", "starting_structure": "a calculated one from the Alexandria database"}, "values": {"formation_energy_with_its_atom_put_in_its_element_eV": 2.42, "the_same_with_no_atom_moved_eV": 2.59, "element_as": "hcp Be (space group P6_3/mmc)", "change_of_net_moment_muB": 0.0}, "ground_state": {"method": "r²SCAN+rVV10", "program": "dft", "energy_above_hull_meV_per_atom": 15, "magnetic_order": "none"}, "notes_on_the_results": {"notes": ["Relaxing moves the nearest atoms: 4 Te by 0.09 Å inwards.", "The crystal's gap in r²SCAN+rVV10 is 1.68 eV, and the vacancy leaves 2.0 holes in the valence band or near it.", "A learned potential (PET-OMat) gave DFT its first guess, and found no other low minimum by pushing the atoms around this vacancy. Two further starting structures for DFT had a new bond between two of the vacancy's anions. Those gave no clearly lower form. Also relaxed: the same site from a starting structure with bonded anions, 0.25 eV higher (its largest move is Te's 0.60 Å and its shortest new contact is Te–Te at 2.82 Å); the same site from a starting structure with bonded anions, 0.44 eV higher (its largest move is Te's 0.59 Å and its shortest new contact is Te–Te at 2.87 Å). A hybrid might put the form with bonded anions lowest, since a functional without exact exchange favours holes that are spread out. HSE with 34.5% exact exchange and spin–orbit coupling puts the Te–Te pair of CdTe's Cd vacancy 0.52 eV under the tetrahedral form (Kavanagh et al., arXiv:2103.00984)."]}, "run_times": {"this_property": ["The learned potential PET-OMat, relaxations of a supercell with a vacancy (63 atoms, 1 defect position): 20 s on 16 vCPUs (AMD EPYC).", "r²SCAN+rVV10 relaxation in a fixed cell, 4 runs (9 k-points): from 51 s (63 atoms, 4 steps) to 1.7 min (63 atoms, 6 steps) on 16 vCPUs (Intel Xeon), summing to 5.1 min.", "r²SCAN+rVV10 single point, 8 runs (63 atoms): from 27 s (9 k-points) to 1.8 min (9 k-points, spin-polarised) on 16 vCPUs (Intel Xeon), summing to 10 min.", "r²SCAN+rVV10 single point, 2 runs (8 atoms): 11 s (72 k-points) and 22 s (128 k-points) on 4 vCPUs (Intel Xeon).", "Together these used 4.2 vCPU-hours.", "Its runs, timed or not, include those on the perfect crystal, but not any shared ones behind its element's energy."]}}